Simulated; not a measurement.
{"material": "amorphous SiO₂/largely crystalline HfO₂ with an oxide layer of 75% Pm and 25% Lu", "family": "dipole layers between amorphous silica and largely crystalline hafnia", "design": {"dopant": "Pm", "codopant": "Lu", "share": 25}, "added_cations_1e14_per_cm2": {"Lu": 1.81, "Pm": 5.44}, "method": "Learned potentials made this structure. NEP89 quenched the two films, and PET-MAD relaxed them, and then, with every mass set to 25 u, melted the middle of the stack at 5000 K, held it at 3200 K for 4.5 ps, cooled it to 1400 K in 9 ps and then to 100 K, and relaxed it. r²SCAN in our DFT code at 500 eV (PAW, Γ point, dipole correction) then relaxed it for up to 12 steps, towards 0.12 eV/Å. Atoms tagged 0 stayed where the potentials put them, and those tagged 2 moved as one body. The undoped stacks' and crystalline oxides' values were calculated beforehand in our DFT code, with the same PAW files. A threshold shift is the vacuum step of a blank, which is the same stack with a layer of HfO₂, less this stack's. The learned potential is poor for open 4f shells, so it melted La in place of Pm, and only the DFT relaxation tells the two apart. There Pm is trivalent, with its 4f electrons held in the core, so their levels are left out of the gap.", "check_against_measurements": "This method missed its check: for six elements, differences between mean shifts were 0.32 V off, where 0.25 was allowed and predicting no change gives 0.44. That supports a large change's direction, and not its size. The other quantities are unchecked. No measured shift was compared for Lu. No measured shift was compared for Pm.", "limits": "There is no silicon channel, gate metal or fixed charge, and the layer was put at the interface by hand. The potentials have no explicit long-range electrostatics. PET-MAD's energies favour large dipoles more than r²SCAN's do, so it probably exaggerates differences between layers. The slab's free faces can set its gap. The melt's height is fixed by an assumed volume for each oxide, which the added thickness mostly repeats.", "note": "This is one small glass. Its step scatters from glass to glass by 0.6 to 1.2 V, depending on the layer, so only the mean of many is a prediction. A state's shares are as our DFT code divides it among the atoms, and another division would give other shares.", "caution": "Some of these results are doubtful; see the notes after them.", "zero_of_the_shifts": "The blank only adds HfO₂ to HfO₂, which should shift nothing, yet its vacuum step lies 0.26 ± 0.05 V from that of the stack with no layer, for an unknown cause. So the zero of these shifts is unsure by about that much, and those from the blank were mostly more negative than the measured ones.", "threshold_shift_of_all_cells_V": {"mean": -0.465, "standard_error": 0.071, "cells": 128, "mean_from_the_stack_with_no_layer": -0.201}, "r2SCAN": {"vacuum_step_hafnia_less_silica_eV": -1.542, "slab_gap_eV": 3.87, "highest_filled_state_shares": {"O": 0.94, "Si": 0.0, "Hf": 0.06, "Pm": 0.0, "Lu": 0.0}, "lowest_empty_state_shares": {"O": 0.42, "Si": 0.0, "Hf": 0.49, "Pm": 0.06, "Lu": 0.02}, "threshold_shift_V": -0.32, "largest_force_left_eV_per_angstrom": 0.044, "dopants": {"Lu": {"effective_coordination_number": 6.49, "oxygen_bond_angstrom": 2.257, "share_of_its_oxygens_on_Si": 0.14, "share_of_its_oxygens_on_Hf": 0.93}, "Pm": {"effective_coordination_number": 5.44, "oxygen_bond_angstrom": 2.363, "share_of_its_oxygens_on_Si": 0.52, "share_of_its_oxygens_on_Hf": 0.48}}, "Si_O_Si_bridges": 41, "oxygens_on_one_Si": 14, "O_O_bonds": 0}, "structure_from_the_learned_potentials": {"cell_angstrom": [10.5, 10.5, 29.0], "elements": "O O O O Si O Si O O O O O Si O O Si Si Si O Si Si O O O Si O Si O O Si O O O Si O O O O O Si Si O O Si O O O O O Si Si O O O O O O Si Si O Si O O O Si Si O O Si O O Si O Hf Hf O O O O O O O O O O O O Hf O O Hf Hf O O O Hf Hf O O Hf O Hf Hf O Hf Hf Hf Hf O O Hf O Hf O O O O O O O O O O Hf O O O O Hf Hf Hf Hf O O O O Hf O Hf O O Hf O O O Pm Lu O O O O Lu Pm O O Pm Pm O Pm Pm O O O O", "tags": "01001111001000010100011011110001001000001110110010001011111100011010110121211222221112211222122211121112112111222212111121112122211212222221211111111111111111111111", "positions_angstrom": [[7.958, 3.794, 7.632], [6.206, 8.663, 10.051], [5.118, 6.359, 5.332], [9.864, 5.05, 6.082], [2.901, 9.62, 9.619], [0.79, 2.86, 9.764], [3.162, 4.106, 11.109], [5.623, 6.709, 11.62], [9.252, 0.925, 7.784], [0.346, 1.408, 5.651], [4.247, 6.032, 13.804], [6.62, 9.999, 7.646], [1.799, 3.466, 8.595], [5.679, 4.941, 7.421], [5.818, 0.955, 5.473], [6.979, 5.382, 14.991], [1.825, 1.175, 6.328], [6.856, 7.466, 10.926], [1.164, 7.209, 6.539], [4.845, 2.131, 6.024], [5.746, 4.946, 5.788], [6.662, 3.173, 9.681], [5.784, 1.392, 11.478], [1.703, 10.051, 6.334], [0.865, 1.404, 10.483], [7.854, 7.89, 12.142], [9.461, 8.255, 12.13], [8.335, 1.989, 11.7], [5.318, 7.782, 7.662], [0.31, 5.913, 7.113], [3.46, 8.271, 5.987], [4.683, 4.363, 11.676], [8.858, 8.914, 8.813], [5.643, 9.071, 8.595], [3.022, 8.855, 11.025], [2.117, 8.838, 8.413], [7.311, 4.863, 5.324], [4.976, 3.59, 5.272], [1.847, 2.175, 7.616], [2.095, 8.552, 6.814], [9.186, 7.426, 9.358], [1.809, 5.81, 14.681], [7.619, 0.619, 9.742], [9.296, 1.217, 6.154], [10.341, 7.698, 13.357], [3.105, 3.952, 9.46], [4.357, 10.012, 8.913], [9.771, 6.56, 8.139], [7.812, 6.681, 9.854], [6.4, 3.652, 8.105], [5.002, 7.804, 6.062], [8.697, 2.614, 5.578], [10.085, 7.646, 10.718], [8.28, 0.032, 5.605], [10.281, 0.344, 9.924], [9.358, 9.874, 12.12], [2.248, 5.25, 11.827], [8.95, 0.029, 9.063], [9.344, 0.957, 12.489], [3.051, 7.799, 16.012], [6.719, 10.214, 6.009], [3.318, 1.574, 5.75], [5.481, 2.404, 7.534], [2.705, 2.704, 11.778], [1.391, 0.478, 17.369], [8.514, 4.124, 6.136], [2.277, 0.593, 10.141], [6.064, 8.851, 5.384], [7.054, 1.86, 10.636], [9.048, 0.968, 14.07], [1.253, 4.799, 7.846], [5.287, 5.497, 12.662], [6.241, 2.453, 21.904], [8.669, 9.624, 19.66], [7.706, 2.451, 23.297], [9.937, 0.703, 20.011], [1.574, 9.59, 18.233], [0.988, 5.953, 21.907], [0.988, 9.458, 21.904], [0.99, 2.456, 21.914], [8.964, 9.466, 21.706], [3.752, 7.707, 23.663], [3.992, 9.369, 13.853], [7.661, 4.269, 19.742], [3.094, 3.928, 16.184], [6.558, 4.199, 23.726], [3.715, 9.468, 21.708], [8.659, 2.433, 19.695], [7.262, 6.189, 17.99], [3.75, 4.205, 23.674], [5.128, 7.702, 22.197], [7.71, 5.95, 23.296], [4.891, 4.315, 20.038], [1.313, 7.706, 23.716], [8.966, 2.454, 21.715], [5.122, 0.704, 22.196], [4.238, 9.342, 15.797], [2.407, 4.142, 19.612], [7.485, 2.315, 17.91], [10.372, 0.706, 22.199], [4.869, 0.764, 20.038], [6.024, 7.795, 18.347], [3.448, 5.92, 19.581], [6.563, 7.701, 23.722], [3.708, 1.992, 16.257], [3.244, 9.494, 19.694], [7.71, 9.455, 23.293], [3.38, 2.349, 19.68], [4.835, 7.68, 20.051], [2.57, 0.247, 16.199], [2.46, 5.953, 23.293], [6.237, 9.453, 21.907], [2.459, 2.455, 23.301], [8.998, 4.205, 23.67], [7.779, 6.822, 15.002], [1.306, 0.703, 23.725], [2.084, 1.958, 17.846], [7.526, 7.853, 19.816], [10.053, 5.849, 18.091], [2.287, 7.651, 19.733], [8.997, 0.703, 23.671], [10.203, 3.709, 19.714], [4.637, 6.147, 17.949], [8.605, 6.07, 19.504], [6.555, 0.704, 23.722], [2.36, 0.716, 20.091], [3.748, 0.706, 23.67], [1.31, 4.207, 23.728], [10.375, 7.706, 22.194], [6.038, 0.737, 18.342], [3.632, 5.876, 15.973], [10.374, 4.203, 22.202], [2.072, 5.999, 17.719], [8.965, 5.956, 21.71], [9.002, 7.707, 23.663], [3.718, 5.951, 21.71], [2.459, 9.458, 23.291], [3.715, 2.458, 21.715], [5.122, 4.2, 22.201], [0.25, 3.696, 15.916], [6.239, 5.949, 21.911], [0.814, 7.586, 18.226], [4.614, 9.532, 18.157], [6.62, 5.015, 13.429], [10.073, 7.848, 19.854], [1.857, 3.617, 13.875], [6.108, 4.328, 18.211], [3.488, 2.043, 14.293], [0.387, 1.506, 12.09], [4.75, 2.451, 18.065], [5.905, 8.28, 16.253], [1.004, 4.091, 17.999], [10.058, 6.02, 15.455], [5.355, 0.717, 16.233], [10.022, 8.103, 16.676], [3.911, 0.688, 12.324], [8.928, 2.296, 15.905], [7.409, 0.684, 19.91], [2.426, 7.415, 12.923], [8.102, 8.964, 15.669], [7.45, 9.619, 17.897], [5.673, 5.085, 15.918], [10.37, 0.743, 16.975], [8.179, 4.398, 15.442]]}, "structure_after_r2SCAN": {"cell_angstrom": [10.5, 10.5, 29.0], "elements": "O O O O Si O Si O O O O O Si O O Si Si Si O Si Si O O O Si O Si O O Si O O O Si O O O O O Si Si O O Si O O O O O Si Si O O O O O O Si Si O Si O O O Si Si O O Si O O Si O Hf Hf O O O O O O O O O O O O Hf O O Hf Hf O O O Hf Hf O O Hf O Hf Hf O Hf Hf Hf Hf O O Hf O Hf O O O O O O O O O O Hf O O O O Hf Hf Hf Hf O O O O Hf O Hf O O Hf O O O Pm Lu O O O O Lu Pm O O Pm Pm O Pm Pm O O O O", "tags": "01001111001000010100011011110001001000001110110010001011111100011010110121211222221112211222122211121112112111222212111121112122211212222221211111111111111111111111", "positions_angstrom": [[7.958, 3.794, 7.632], [6.226, 8.7, 10.044], [5.118, 6.359, 5.332], [9.864, 5.05, 6.082], [2.894, 9.635, 9.594], [0.76, 2.887, 9.74], [3.154, 4.08, 11.016], [5.561, 6.614, 11.36], [9.252, 0.925, 7.784], [0.346, 1.408, 5.651], [4.361, 6.025, 13.603], [6.62, 9.999, 7.646], [1.799, 3.466, 8.595], [5.679, 4.941, 7.421], [5.818, 0.955, 5.473], [7.246, 5.341, 14.615], [1.825, 1.175, 6.328], [6.832, 7.428, 10.826], [1.164, 7.209, 6.539], [4.845, 2.131, 6.024], [5.746, 4.946, 5.788], [6.672, 3.182, 9.678], [5.743, 1.344, 11.369], [1.703, 10.051, 6.334], [0.9, 1.448, 10.502], [7.826, 7.788, 12.066], [9.426, 8.203, 12.03], [8.285, 1.954, 11.738], [5.318, 7.782, 7.662], [0.31, 5.913, 7.113], [3.46, 8.271, 5.987], [4.676, 4.211, 11.615], [8.858, 8.914, 8.813], [5.643, 9.071, 8.595], [2.974, 8.875, 10.994], [2.117, 8.838, 8.413], [7.311, 4.863, 5.324], [4.976, 3.59, 5.272], [1.847, 2.175, 7.616], [2.095, 8.552, 6.814], [9.158, 7.413, 9.319], [1.932, 5.985, 14.536], [7.661, 0.631, 9.731], [9.296, 1.217, 6.154], [10.32, 7.794, 13.302], [3.143, 3.937, 9.384], [4.357, 10.012, 8.913], [9.771, 6.56, 8.139], [7.77, 6.665, 9.739], [6.4, 3.652, 8.105], [5.002, 7.804, 6.062], [8.697, 2.614, 5.578], [10.069, 7.553, 10.671], [8.28, 0.032, 5.605], [10.352, 0.364, 9.882], [9.244, 9.811, 11.905], [2.348, 5.303, 11.731], [8.993, 0.03, 9.071], [9.297, 0.853, 12.405], [3.323, 7.894, 15.845], [6.719, 10.214, 6.009], [3.318, 1.574, 5.75], [5.481, 2.404, 7.534], [2.555, 2.702, 11.643], [1.738, 0.553, 16.968], [8.514, 4.124, 6.136], [2.311, 0.627, 10.117], [6.064, 8.851, 5.384], [7.042, 1.848, 10.611], [9.0, 0.671, 13.998], [1.253, 4.799, 7.846], [5.347, 5.424, 12.443], [6.684, 2.511, 21.424], [9.124, 9.671, 19.145], [8.148, 2.508, 22.816], [10.373, 0.747, 19.553], [1.913, 9.672, 17.83], [1.43, 6.011, 21.427], [1.431, 9.516, 21.424], [1.433, 2.514, 21.433], [9.406, 9.524, 21.226], [4.194, 7.765, 23.183], [4.076, 9.333, 13.534], [8.131, 4.325, 19.267], [3.352, 4.002, 15.848], [7.001, 4.257, 23.246], [4.158, 9.525, 21.227], [9.105, 2.476, 19.223], [7.682, 6.249, 17.531], [4.193, 4.263, 23.193], [5.57, 7.759, 21.717], [8.153, 6.008, 22.815], [5.326, 4.369, 19.579], [1.756, 7.764, 23.236], [9.409, 2.512, 21.234], [5.564, 0.761, 21.716], [4.566, 9.378, 15.438], [2.827, 4.183, 19.184], [7.898, 2.366, 17.416], [10.815, 0.764, 21.718], [5.311, 0.828, 19.567], [6.443, 7.858, 17.887], [3.852, 5.971, 19.154], [7.006, 7.759, 23.242], [4.055, 2.042, 15.855], [3.645, 9.548, 19.245], [8.153, 9.513, 22.812], [3.802, 2.408, 19.229], [5.27, 7.752, 19.595], [2.895, 0.307, 15.789], [2.903, 6.011, 22.812], [6.68, 9.51, 21.427], [2.901, 2.512, 22.821], [9.44, 4.263, 23.19], [8.047, 6.761, 14.659], [1.749, 0.761, 23.245], [2.466, 2.007, 17.437], [7.961, 7.933, 19.341], [10.48, 5.867, 17.584], [2.705, 7.718, 19.277], [9.44, 0.761, 23.191], [10.659, 3.699, 19.207], [5.055, 6.22, 17.545], [9.039, 6.153, 19.016], [6.998, 0.761, 23.242], [2.794, 0.776, 19.66], [4.191, 0.764, 23.189], [1.752, 4.265, 23.248], [10.818, 7.764, 21.714], [6.442, 0.779, 17.864], [3.944, 5.958, 15.728], [10.817, 4.261, 21.722], [2.512, 6.01, 17.391], [9.408, 6.014, 21.23], [9.445, 7.765, 23.183], [4.16, 6.009, 21.23], [2.902, 9.516, 22.811], [4.158, 2.516, 21.235], [5.565, 4.258, 21.721], [0.536, 3.693, 15.454], [6.682, 6.007, 21.431], [1.27, 7.652, 17.711], [5.012, 9.588, 17.714], [6.758, 5.007, 13.085], [10.511, 7.871, 19.356], [2.139, 3.821, 13.763], [6.54, 4.359, 17.769], [3.748, 2.156, 13.944], [0.337, 1.436, 12.089], [5.165, 2.519, 17.607], [6.228, 8.308, 15.787], [1.447, 4.118, 17.515], [10.198, 6.015, 15.193], [5.656, 0.744, 15.785], [10.338, 8.153, 16.3], [3.872, 0.715, 12.151], [9.262, 2.294, 15.537], [7.851, 0.716, 19.396], [2.586, 7.466, 12.834], [8.476, 8.944, 15.204], [7.841, 9.66, 17.386], [5.966, 5.044, 15.576], [10.719, 0.866, 16.598], [8.438, 4.325, 15.016]]}, "notes_on_the_results": {"known_limit": "Where our DFT code holds a lanthanide's 4f shell in the core, it uses pslibrary's PAW files with an added f projector. That projector was set by agreement with VASP, so a repeat in VASP isn't wholly independent. "}, "run_times": ["melt and quench of 2 cells with the learned potential PET-MAD, 64 runs (164 atoms): 3,929 to 6,379 s each on 4 vCPUs (AMD EPYC).", "r²SCAN relaxation in our DFT code, 128 runs (164 atoms): 197 to 1,053 s each on 16 vCPUs (AMD EPYC, Intel Xeon).", "HSE06 single point in our DFT code, 4 runs (164 atoms): 778 to 956 s each on 16 vCPUs (AMD EPYC, Intel Xeon)."]}